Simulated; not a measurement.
{"formula": "KFe2Se3", "space_group": "Cmcm", "property": "refractive index and optical absorption", "method": {"name": "r²SCAN by independent particles, moved to HSE06's gap, without excitons, local fields, phonons or spin–orbit coupling", "program": "dft", "known_error": "We have no test on magnets, and in our tests on 54 other crystals with direct gaps over 1.2 eV, it missed the refractive index measured below the gap by 3% on average."}, "notes": ["In a magnet one shift for all transitions is crude, and those within an ion's own shell, which colour many such crystals, are missing. Its magnetic order, with its orbitals, has less symmetry than the given structure, and so adds to any difference between polarisations. Domains, or warmth, would average that part out.", "HSE06 can open a false gap in a magnetic chalcogenide, pnictide or intermetallic compound of V, Cr, Fe, Co or Ni that is really a metal, or make a real gap far too wide: in one of our tests three times the measured one.", "The onsets share the error of HSE06's gap. In our tests on 44 magnetic insulators of 3d metals, HSE06 missed the measured gap, mostly an edge of absorption, by 0.7 eV on average, and was usually too wide.", "The remaining notes are on the crystal's structure and ground state.", "r²SCAN can choose the wrong magnetic order, or give one to a crystal that really has none."], "caution": "Some of these results are doubtful; see the notes after them.", "structure": {"cell": {"a": 9.346, "b": 11.753, "c": 5.694}, "sites": [["K", "4c", 0, 0.1664, 0.25], ["Fe", "8e", 0.355, 0, 0], ["Se", "4c", 0, 0.6227, 0.25], ["Se", "8g", 0.2185, 0.8849, 0.25]], "relaxed_in": "r²SCAN", "starting_structure": "a calculated one from the Materials Project"}, "values": {"refractive_index_at_long_wavelengths": 2.56, "electronic_permittivity": 6.53, "refractive_index_at_589_nm": 3.13, "refractive_index_at_589_nm_by_polarisation": {"along a": 3.33, "along b": 2.71, "along c": 3.3}, "birefringence_at_long_wavelengths": 0.343, "birefringence_at_589_nm": 0.618, "abbe_number": null, "onset_of_direct_absorption_at_1_per_μm_eV": 2.19, "onset_above_band_gap_eV": 0.23, "onset_of_direct_absorption_at_10_per_μm_eV": 2.34, "direct_absorption_at_589_nm_per_μm": 0, "efficiency_of_an_ideal_solar_cell_0.5_μm_thick_by_direct_absorption_percent": 16.3}, "ground_state": {"method": "r²SCAN", "program": "dft", "energy_above_hull_meV_per_atom": 0, "magnetic_order": "antiferromagnetic"}, "notes_on_the_results": {"notes": ["Every transition is moved up by 0.90 eV, which makes the least direct gap 2.17 eV, as in HSE06. The band gap in HSE06 is 1.96 eV, and without phonons nothing is absorbed between the two.", "The transition across r²SCAN's least direct gap is weak: its Kane energy 2|p|²/m is 0.16 eV, as a mean over polarisations (0.30 along a, 0.01 along b and 0.18 along c). That is summed over the 2 transitions within about 0.03 eV of the lowest. The first transition at that point whose mean Kane energy is 1 eV or more lies 1.05 eV higher.", "Some polarisation reaches 1 per μm at 2.18 eV, and at 2.28 eV all of them do, a spread of 0.09 eV. By axis, it is first reached at 2.18 eV along a, 2.28 eV along b and 2.19 eV along c.", "Up to 9 eV, the mean ε₂, smoothed, has peaks of 8.0 at 2.8 eV and 8.6 at 3.3 eV.", "The mean index rises by 0.5399 from 656 to 486 nm, for an Abbe number of 4.0, which doesn't count, since the crystal absorbs at or near those wavelengths.", "Sunlight (AM1.5G) offers 15.4 mA/cm² above the band gap of 1.96 eV, of which a film 500 nm thick on a mirror, with no reflection at its front, absorbs 10.7 by direct transitions. With only the radiative loss of a perfect absorber with that gap, a film's efficiency would be 16.3%.", "The order of its spins splits polarisations that the given structure makes alike, so the spread of the onsets is unsure, and the birefringence may owe something to that order.", "The remaining notes are on the crystal's structure and ground state.", "Without a U, the gap in r²SCAN of a compound with moments on an open d shell can be several times too narrow."]}, "run_times": {"this_property": ["HSE06 single point with band energies (24 atoms, 12 k-points, bands at 10 k-points, spin-polarised): 96 s on 32 vCPUs (AMD EPYC).", "r²SCAN single point with independent-particle optics, 2 runs (24 atoms, 60 k-points, spin-polarised): 68 s (1 k-point for the optics, 77 empty bands) and 66 min (153 empty bands) on 16 vCPUs (AMD EPYC).", "Together these used 19 vCPU-hours."]}}